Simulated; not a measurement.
{"formula": "SrIrGe", "space_group": "P2_13", "property": "optical response and colour of a metal", "method": {"name": "r²SCAN", "program": "dft", "known_error": "In our tests on 21 metals, its reflectance near 633 nm missed the measured one by 4 percentage points in the median, but by 19 to 28 in copper, TiN and AuAl₂, and in an earlier test by 38 in VN."}, "notes": ["The spectrum is that of independent particles, without local fields or spin–orbit coupling. The free electrons' damping isn't calculated, but taken as 0.1 eV. The transitions between bands are smeared by 0.1 eV, and their lifetimes, which would smooth peaks and dips, are left out.", "A reflectance is a flat surface's at normal incidence, and the colour is that of its mirror reflection in daylight. They and ε are means over polarisations. The film is free-standing and has that mean ε, and the sunlight is AM1.5G. The sphere is far smaller than the wavelength, and a value for a range is a mean over photon energy. The dip is the lowest clear local minimum from 390 to 750 nm, and its place is only rough.", "The lowest plasmon is taken as the first energy at which ε₁ rises through zero with an ε₂ under 2, or under 5 if that zero is sharp. The strongest peak of energy loss can lie far higher. Over 8 eV ε₁ often grazes zero, so the plasmon can be many eV wide, and another zero could have counted. Its energy hasn't been tested against measurement."], "caution": "The crystal's structure or ground state is in some doubt; see the notes after the results.", "values": {"unscreened_plasma_energy_of_free_electrons_eV": 3.42, "lowest_plasmon_eV": 12.97, "interband_onset_eV": null, "reflectance_percent": {"450 nm": 48, "550 nm": 50, "633 nm": 49, "650 nm": 48}, "permittivity_at_633_nm": {"ε1": 4.5, "ε2": 19}, "dip_in_reflectance": {"wavelength_nm": 460, "reflectance_percent": 47}, "interband_ε2": {"0.5 eV": 55, "0.75 eV": 16, "1 eV": 11, "1.25 eV": 9.7, "1.5 eV": 12, "2 eV": 19, "3 eV": 9.5, "5 eV": 5.7}, "colour_CIELAB": {"L*": 76, "a*": 0, "b*": 1, "C*": 1}, "sunlight_absorbed_by_an_opaque_piece_percent": 50, "daylight_through_a_10_nm_film_percent": 28, "absorption_of_a_small_sphere_in_water_um2_per_um3": {"400 to 700 nm": 19, "700 to 1350 nm": 8.5}, "mean_interband_ε2_from_800_to_2500_nm": 16}, "structure": {"cell": {"a": 6.601}, "sites": [["Sr", "4a", 0.106, 0.106, 0.106], ["Ir", "4a", 0.8337, 0.8337, 0.8337], ["Ge", "4a", 0.4067, 0.4067, 0.4067]], "relaxed_in": "r²SCAN", "starting_structure": "a calculated one from the Alexandria database"}, "ground_state": {"method": "r²SCAN", "program": "dft", "energy_above_hull_meV_per_atom": 23, "magnetic_order": "none"}, "notes_on_the_results": {"notes": ["The mean ε₁ first rises through zero at 1.18 eV, but with an ε₂ of 10 that is too damped to count as a plasmon. The lowest zero that is sharp, or has little loss, is the plasmon at 12.97 eV.", "Up to 8 eV, the mean ε₂ of the transitions between bands has a local peak of 19 at 2.0 eV. It is already over 1 at 0.3 eV, the lowest energy that is looked at, so no onset is given. A clear window, in which it stays under 1 just above the plasmon, is looked for only where the plasmon lies under 5 eV.", "Between 0.5 and 5 eV, a small sphere of it in water absorbs with its most prominent peak at 3.69 eV, where its cross-section for each volume is 65 μm² per μm³ and ε is −1.4 + 5.2i. The sphere's plasmon needs ε₁ near −3.5 and a small ε₂.", "The remaining notes are on the crystal's structure and ground state.", "Another structure of this formula, one from Alexandria in space group P4/nmm, lies 11 meV per atom below the crystal."]}, "run_times": {"this_property": ["r²SCAN single point with independent-particle optics (12 atoms, 250 k-points, 205 bands, k·p interpolation between the k-points): 1.9 min on 4 vCPUs (Intel Xeon)."]}}